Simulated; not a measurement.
{"formula": "RbAc(HF2)2F2", "space_group": "C2/c", "property": "effective masses", "method": {"name": "r²SCAN without spin–orbit coupling or phonons, as the bare bands' conductivity masses, averaged over each edge's carriers at 300 K", "program": "The DFT code and BoltzTraP2 26.3.1"}, "notes": ["A carrier's mass is the harmonic mean over directions.", "The distance to the next band is the least at one k-point, among the states within 0.1 eV of the edge.", "Spin–orbit coupling on its heavy atoms can change the masses markedly.", "Values are capped at 50 mₑ. A heavier mass is only rough, and the interpolation's noise can make it far too light.", "The remaining notes are on the crystal's structure and ground state.", "The gap of a halide in r²SCAN is typically 25 to 35% too narrow, by our tests."], "caution": "Some of these results are doubtful; see the notes after them.", "structure": {"cell": {"a": 9.065, "b": 9.527, "c": 7.891, "beta": 125.89}, "sites": [["Rb", "4e", 0, 0.1503, 0.25], ["Ac", "4e", 0, 0.595, 0.25], ["H", "8f", 0.2003, 0.0936, 0.7324], ["F", "8f", 0.0755, 0.3865, 0.4841], ["F", "8f", 0.1941, 0.0117, 0.6275], ["F", "8f", 0.2058, 0.1755, 0.8432]], "relaxed_in": "r²SCAN", "starting_structure": "a calculated one from the Alexandria database"}, "values": {"electron_mass_mₑ": 0.5, "electron_masses_by_direction_mₑ": {"at 15° from c": 0.51, "across that direction": 0.49}, "electron_density_of_states_mass_mₑ": 0.49, "effective_density_of_conduction_states_at_300_K_per_cm3": 8.7e+18, "conduction_bottom_at": "Γ", "distance_to_the_next_conduction_band_eV": 1.53, "hole_mass_mₑ": 9.4, "hole_masses_by_direction_mₑ": {"along c": 3.4, "normal to the bc plane": "over 50", "along b": "over 50"}, "hole_density_of_states_mass_mₑ": 12, "effective_density_of_valence_states_at_300_K_per_cm3": 9.9e+20, "valence_top_at": "Γ", "distance_to_the_next_valence_band_eV": 0.0}, "ground_state": {"method": "r²SCAN", "program": "dft", "energy_above_hull_meV_per_atom": 37, "magnetic_order": "none"}, "notes_on_the_results": {"notes": ["Holes, whose edge lies at Γ: 3.41 mₑ along c, 63 normal to the bc plane and 110 along b, with a harmonic mean of 9.43. Their density-of-states mass, with all bands and valleys, is 11.6 mₑ. At the edge's own wavevector, the next band lies 0.08 eV lower. Among the states within 0.1 eV of the edge, that vertical distance falls to zero."], "on_the_method": {"known_error": "We have no test on bands as narrow as its holes', whose masses depend strongly on the functional, and whose real carriers often hop as small polarons, while in our tests the electrons' masses of 12 semiconductors were 8% off HSE06's."}}, "run_times": {"this_property": ["r²SCAN single point with band energies, 5 runs (20 atoms, 32 k-points): from 11 s (bands at 63 k-points) to 42 s (bands at 320 k-points) on 16 vCPUs, summing to 2.2 min.", "BoltzTraP2, band interpolation and Boltzmann transport (20 atoms, 8 bands, 487 irreducible k-points): 5 s on 4 vCPUs (AMD EPYC).", "Together these used 36 vCPU-minutes."]}}